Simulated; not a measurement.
{"formula": "EuPO4", "space_group": "P2_1/c", "property": "relaxed structure and ground state", "method": {"name": "rev-vdW-DF2", "program": "VASP 6.6.1", "in_general": "The crystal is relaxed with density functional theory in VASP, a plane-wave PAW code, using rev-vdW-DF2, a nonlocal van der Waals functional, with spin. DFT starts from a learned potential's guess (PET-MAD or PET-OMat) where that lies near the starting structure, and from the starting structure too where the guess goes far. A few collinear magnetic orders are tried wherever a moment survives, and the relaxation keeps the starting symmetry unless such an order lowers it. All this is at 0 K, for perfectly ordered crystals, without zero-point energy, spin–orbit coupling or a Hubbard U. VASP gives the energies, forces and stresses, and our own optimiser moves the atoms and the cell, with the stress corrected for the finite cutoff.", "caveats": ["The ground state's runs didn't search the filling of the open d or f shell, so a state of lower energy, perhaps with a gap, may have been missed."]}, "caution": "Some of these results are doubtful; see the notes after them.", "values": {"volume_Å3_per_atom": 12.06, "density_g_per_cm3": 5.67, "formation_energy_eV_per_atom": -2.859, "band_gap_eV": 0.0, "magnetic_order": "ferromagnetic", "net_spin_moment_μB_per_formula_unit": 6.0, "largest_atomic_spin_moment_μB": 6.08}, "structure": {"cell": {"a": 6.4, "b": 6.937, "c": 8.09, "beta": 126.33}, "sites": [["Eu", "4e", 0.1812, 0.1583, 0.281], ["P", "4e", 0.3096, 0.6634, 0.196], ["O", "4e", 0.1178, 0.6637, 0.6161], ["O", "4e", 0.1894, 0.5051, 0.2508], ["O", "4e", 0.3375, 0.6044, 0.0252], ["O", "4e", 0.4086, 0.2129, 0.123]], "relaxed_in": "rev-vdW-DF2", "starting_structure": "a measured one from the Crystallography Open Database", "before_relaxation": {"space_group": "P2_1/c", "cell": {"a": 6.349, "b": 6.862, "c": 8.017, "beta": 126.26}, "sites": [["Eu", "4e", 0.1839, 0.156, 0.2815], ["P", "4e", 0.3101, 0.6615, 0.1971], ["O", "4e", 0.1184, 0.665, 0.6167], ["O", "4e", 0.1896, 0.5012, 0.2487], ["O", "4e", 0.3373, 0.6022, 0.0257], ["O", "4e", 0.4085, 0.2135, 0.1204]]}}, "measured": ["Measured at an unlisted temperature: a = 6.349 Å, b = 6.862 Å, c = 8.017 Å and β = 126.26° (Ni et al., American Mineralogist 80, 21, 1995; COD 9001652). The relaxed volume is 2.7% larger. In the measured cell, the relaxed fractional coordinates put every atom within 0.04 Å of its measured place."], "notes_on_the_results": {"notes": ["Relaxed EuPO₄: space group P2_1/c, 24 atoms in the primitive cell, 12.06 Å³ per atom, 5.67 g/cm³", "Neighbours: Eu has 9 O at 2.41 to 2.79 Å [1 more O at 3.18 Å]. P has 4 O (1 at 1.54, 2 at 1.55 and 1 at 1.56 Å). O1 has 1 P at 1.56 Å and 3 Eu (1 at 2.51, 1 at 2.59 and 1 at 2.79 Å). O2 has 1 P at 1.55 Å and 2 Eu at 2.42 and 2.47 Å. O3 has 1 P at 1.55 Å and 2 Eu at 2.43 and 2.52 Å. O4 has 1 P at 1.54 Å and 2 Eu at 2.41 and 2.47 Å.", "Formation energy: −2.859 eV per atom, from bcc Eu (space group Im-3m, antiferromagnetic in rev-vdW-DF2), black P (space group Cmce; measured enthalpies usually start from red P or else from white P, which lies higher) and O₂ molecules.", "A moment of about 6 μB marks Eu as trivalent, or nearly so. The real trivalent ion has no moment in its ground state, since its orbital moment, which is left out here, cancels its spin. Functionals also tend to put its one empty majority-spin 4f level too low, which can make a gap far too narrow.", "Magnetism: ferromagnetic, with a net moment of 6.00 μB per formula unit (μ₀M = 0.967 T). The moments within atomic spheres, whose radii are about 0.4 of each atom's shortest bond and so grow with it, are Eu 6.08, O1 −0.04, O2 −0.05, O3 −0.05, O4 −0.06 μB.", "This is the lowest state found from nine collinear starts. On the structure relaxed from parallel spins, rougher runs with fewer k-points give the states these energies in meV per Eu, by the share of Eu–Eu pairs that are opposed: parallel, 0; all at 4.03 Å, none at 4.11 Å, all at 4.29 Å and all at 5.32 Å, +25; half at 4.03 Å, none at 4.11 Å, all at 4.29 Å and half at 5.32 Å, +26; none at 4.03 Å, all at 4.11 Å, none at 4.29 Å and all at 5.32 Å, +29. With each relaxed and with the full k-points, the best other state lies 25 meV per Eu higher. The list leaves out further states, from +32 up.", "Band gap (rev-vdW-DF2): none, as the valence and conduction bands overlap, by at least 0.08 eV. The density of states at the Fermi level, averaged over about 0.1 eV, is 1.31 per eV per atom. Its spin polarisation is 100%, in favour of the majority spin. It is a half-metal: the minority spin has a gap of 4.54 eV, with the Fermi level 0.47 eV above the gap's lower edge. But rev-vdW-DF2 puts europium's filled 4f states too high, which often closes a gap, and makes what is said of the two spins unreliable. The electrons here nearly fill whole bands, so the real crystal may well be a semiconductor."], "on_the_method": {"caveats": ["A moment of about 6 μB marks Eu as trivalent, or nearly so. The real trivalent ion has no moment in its ground state, since its orbital moment, which is left out here, cancels its spin. Functionals also tend to put its one empty majority-spin 4f level too low, which can make a gap far too narrow.", "The density of states at the Fermi level, averaged over about 0.1 eV, is 1.31 per eV per atom. Its spin polarisation is 100%, in favour of the majority spin. It is a half-metal: the minority spin has a gap of 4.54 eV, with the Fermi level 0.47 eV above the gap's lower edge. But rev-vdW-DF2 puts europium's filled 4f states too high, which often closes a gap, and makes what is said of the two spins unreliable."]}}, "run_times": {"this_calculation": ["The learned potential PET-OMat, first guess at the structure, which DFT may not use (24 atoms): 8 s on 4 vCPUs (AMD EPYC).", "VASP, rev-vdW-DF2 single point, 13 runs (spin-polarised): from 3.5 min (24 atoms, 3×3×3 k-mesh, light settings) to 1.9 h (48 atoms, 24 k-points, light settings) on 32 vCPUs, summing to 6.2 h.", "The learned potential PET-OMat, finite-difference Hessian to precondition DFT's relaxation, 2 runs: 10 s (48 atoms) and 12 s (24 atoms) on 4 vCPUs.", "VASP, rev-vdW-DF2 relaxation, 2 runs (spin-polarised): 26 min (24 atoms, 72 k-points, 4 steps) and 1.8 h (48 atoms, 36 k-points, 5 steps) on 32 vCPUs.", "VASP, rev-vdW-DF2 single point with band energies (24 atoms, 160 k-points, bands at 194 k-points, spin-polarised): 32 min on 32 vCPUs (AMD EPYC).", "Together these used 288 vCPU-hours."]}}